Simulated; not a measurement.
{"formula": "PbZrO3", "space_group": "Pba2", "property": "Seebeck coefficient against doping and temperature", "of": {"carriers": "electrons"}, "method": {"name": "Boltzmann equation at a constant relaxation time, on HSE06's bands with spin–orbit coupling, as our own script fitted them to its levels and r²SCAN's", "program": "The DFT code and BoltzTraP2 26.3.1", "known_error": "In our only tests with gaps over 1 eV in r²SCAN, on three oxides and TiCoSb, whose gaps reach 2.2 eV, it fell short of all 14 measured coefficients, typically by a third. Our checks add no k-points between the lines that a note describes, so a value can occasionally be off by several times what they show, above all where many bands cross near an edge, as in a supercell."}, "notes": ["Each mass is that of one parabolic band with as many electrons and the same conductivity or Seebeck coefficient.", "The values without an axis are for grains of all orientations side by side.", "While one sign of carrier conducts, the coefficient depends on how the relaxation time changes with energy, and not on its length. The second set of values has scattering in proportion to the density of states, which in doped crystals missed measurements by more, nearly always falling short, and sometimes had the wrong sign.", "The highest power factor is sought among the dopings of 10¹⁷ to 10²¹ per cm³ that give the coefficient the carriers' own sign, and leave the Fermi level within 0.5 eV of the gap.", "Doping only moves the Fermi level in the static crystal's bands, which is crude at 10²¹ per cm³. Phonon drag and polarons are left out, and whether the crystal can be so doped or so heated isn't calculated.", "The remaining notes are on the crystal's structure and ground state.", "The gap in r²SCAN is typically 20 to 30% too narrow, by our tests.", "With spin–orbit coupling a gap in r²SCAN is usually too narrow, so it needn't be nearer the real one than the gap without."], "structure": {"cell": {"a": 5.948, "b": 11.8, "c": 4.185}, "sites": [["Pb", "4c", 0.1912, 0.1344, 0], ["Zr", "4c", 0.2386, 0.3781, 0.4515], ["O", "2a", 0, 0, 0.3893], ["O", "2b", 0, 0.5, 0.4171], ["O", "4c", 0.0307, 0.2394, 0.4129], ["O", "4c", 0.2162, 0.8655, 0.9325]], "relaxed_in": "r²SCAN", "starting_structure": "a calculated one from the Materials Project"}, "values": {"net_doping_per_cm3": [1e+18, 1e+19, 1e+20, 1e+21], "seebeck_coefficient_microvolt_per_K": {"300 K": [-468, -275, -109, -27], "600 K": [-564, -367, -181, -52], "900 K": [-619, -421, -230, -76]}, "seebeck_coefficient_with_scattering_by_density_of_states_microvolt_per_K": {"300 K": [-399, -213, -72, -5], "600 K": [-502, -307, -130, -10], "900 K": [-557, -360, -172, -20]}, "seebeck_coefficient_by_axis_microvolt_per_K": {"a": {"300 K": [-464, -271, -108, -27], "600 K": [-561, -364, -180, -55], "900 K": [-618, -420, -230, -81]}, "b": {"300 K": [-467, -274, -109, -28], "600 K": [-564, -367, -182, -51], "900 K": [-619, -421, -230, -76]}, "c": {"300 K": [-474, -280, -111, -27], "600 K": [-566, -369, -182, -50], "900 K": [-619, -421, -229, -71]}}, "conductivity_over_relaxation_time_1e18_per_ohm_m_s": {"300 K": [0.066, 0.66, 6.4, 50], "600 K": [0.063, 0.63, 6.1, 47], "900 K": [0.059, 0.59, 5.7, 43]}, "conductivity_over_relaxation_time_by_axis_1e18_per_ohm_m_s": {"a": {"300 K": [0.066, 0.66, 6.2, 47], "600 K": [0.061, 0.61, 5.9, 45], "900 K": [0.057, 0.56, 5.5, 42]}, "b": {"300 K": [0.071, 0.71, 6.8, 53], "600 K": [0.067, 0.67, 6.5, 51], "900 K": [0.063, 0.62, 6.1, 47]}, "c": {"300 K": [0.062, 0.62, 6.3, 48], "600 K": [0.061, 0.61, 6.0, 46], "900 K": [0.057, 0.57, 5.5, 42]}}, "fermi_level_above_the_conduction_band_bottom_eV": {"300 K": [-0.07, 0.0, 0.09, 0.37], "600 K": [-0.2, -0.08, 0.06, 0.36], "900 K": [-0.36, -0.18, 0.02, 0.34]}, "conductivity_mass_in_electron_masses": {"300 K": [0.42, 0.43, 0.44, 0.57], "600 K": [0.45, 0.45, 0.46, 0.6], "900 K": [0.48, 0.48, 0.49, 0.65]}, "seebeck_mass_in_electron_masses": {"300 K": [0.82, 0.83, 0.86, 0.91], "600 K": [0.86, 0.86, 0.88, 0.87], "900 K": [0.88, 0.88, 0.89, 0.88]}, "highest_power_factor_over_relaxation_time_1e10_W_per_m_K2_s": {"300 K": 7.8, "600 K": 21, "900 K": 35}, "doping_at_that_power_factor_per_cm3": {"300 K": 7e+19, "600 K": 2e+20, "900 K": 3e+20}, "seebeck_coefficient_at_that_power_factor_microvolt_per_K": {"300 K": -128, "600 K": -139, "900 K": -150}, "gap_of_these_bands_eV": 3.84}, "ground_state": {"method": "r²SCAN", "program": "dft", "energy_above_hull_meV_per_atom": 37, "magnetic_order": "none"}, "notes_on_the_results": {"notes": ["The bands are r²SCAN's, corrected by a fit to HSE06's own levels at 38 k-points. Near the edges the fit misses a point that is left out of it by about 7 meV, on average.", "The bands have a gap of 3.84 eV, against a gap of 3.23 eV in r²SCAN with spin–orbit coupling.", "Within 0.3 eV of their bottom, the conduction bands have minima at the zone-boundary point k = (0.5, 0, 0) (one valley, shared by 2 bands) and at the zone-boundary point k = (0, 0, 0.5) (one valley, 0.03 eV higher). Here k is in the reciprocal axes of the conventional cell. Valleys with a barrier of under 15 meV between them count as one. Where two bands cross, the interpolation can make the crossing look like a valley.", "The sums count the calculated bands' states within 1.2 eV of the band edges, with BoltzTraP2's limit on the Fermi function's argument (fd._FD_XMAX) set to 60. For the second set, our script finds the mean squared velocity at each energy in bins of 0.005 meV, on up to eight randomly shifted k-meshes.", "BoltzTraP2 interpolated the bands from 810 k-points that symmetry leaves distinct, and misses further points near the edges by about 1 meV. The crystal's lattice planes lie up to 11.8 Å apart, so each k-point near a band edge was put on a line of 16 across the zone, at right angles to those planes. As a check, the sums were repeated with lines of half as many, and with a Fourier series that is smoother from one line to the next, each time with other random shifts. That changes the given tables of Seebeck coefficients and conductivities by 1% or less, with a coefficient's size taken as at least 86 μV/K and at most 500.", "The remaining notes are on the crystal's structure and ground state.", "The crystal's relaxation began in space group Pba2 with 40 atoms in the primitive cell, and ended within 0.03 Å of a smaller cell in that group."]}, "run_times": {"this_property": ["r²SCAN+SOC single point with band energies, 7 runs (20 atoms, 32 k-points): from 38 s (bands at 8 k-points) to 1.9 min (bands at 80 k-points) on 16 vCPUs (Intel Xeon), summing to 8.1 min.", "Gaussian-process model of a hybrid's correction to the bands, 3 runs: 1 to 2 s each on 4 vCPUs (Intel Xeon), summing to 5 s.", "HSE06+SOC single point with band energies, 4 runs (20 atoms, 18 k-points, light settings): from 1.9 min (bands at 6 k-points) to 3.8 min (bands at 9 k-points) on 32 vCPUs (Intel Xeon), summing to 11 min.", "r²SCAN+SOC single point with band energies, 8 runs (20 atoms, 32 k-points): from 92 s (bands at 75 k-points) to 3.1 min (bands at 74 k-points) on 16 vCPUs (Intel Xeon), summing to 18 min.", "BoltzTraP2, band interpolation and Boltzmann transport, 3 runs (20 atoms, 30 bands): from 31 s (430 irreducible k-points) to 42 s (810 irreducible k-points) on 4 vCPUs (AMD EPYC), summing to 1.8 min.", "BoltzTraP2, band interpolation and search for valleys (20 atoms, 30 bands, 218 irreducible k-points): 3 s on 4 vCPUs (AMD EPYC).", "Together these used 13 vCPU-hours."]}}